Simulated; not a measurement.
{"formula": "CuRuF6", "space_group": "P-1", "property": "Mössbauer parameters", "of": {"nucleus": "99Ru"}, "method": {"name": "r²SCAN", "program": "dft", "known_error": "In our tests its isomer shifts missed 11 measured ones by 0.06 mm/s on average, of a range of 1.9."}, "notes": ["The parameters are for atoms at rest. Velocities are for the γ ray of 89.4 keV. They are calculated without the U, on the structure and in the magnetic order that r²SCAN+U gave. The coupling is eQVzz, for the excited level's tabulated quadrupole moment Q of +231 mb (Stone, IAEA, INDC(NDS)-0833, 2021).", "The hyperfine field rests on the calculated magnetic order, leaves out its orbital and dipolar parts, which can be as large, and isn't given as a value. In our tests on two oxides, with parallel spins, it was 0.9 and 2.9 times the measured one.", "The isomer shift is against Ru metal, from the density at the nucleus by a straight line that is fitted to the measured shifts of 11 sites. Four of those are complex ions, which we calculated in salts of our own choice. We haven't compared this nucleus's calculated couplings with measured ones.", "The gradients are those of the magnetic state, whose order, uneven filling of the orbitals or slight distortion can give a site a gradient or an asymmetry that the structure's symmetry forbids.", "The gradient at Ru depends on how its open d shell is filled, which spin–orbit coupling, left out here, can change. In our tests on four salts of Fe with nearly degenerate d orbitals, the splittings were mostly 1.6 to 3 times too large.", "The remaining notes are on the crystal's structure and ground state.", "r²SCAN+U can choose the wrong magnetic order, or give one to a crystal that really has none.", "Where Cu is beyond divalent, the gap and the moments can be false: r²SCAN with a U gave both to LaCuO₃, whose films are paramagnetic metals (Wang et al., arXiv:2504.07369, 2025).", "With a U, an order of the d orbitals can distort a crystal far more than it really does."], "caution": "The crystal's structure or ground state is in some doubt; see the notes after the results.", "structure": {"cell": {"a": 4.896, "b": 4.971, "c": 5.287, "alpha": 115.68, "beta": 90.03, "gamma": 117.79}, "sites": [["Cu", "1a", 0, 0, 0], ["Ru", "1f", 0.5, 0, 0.5], ["F", "2i", 0.11, 0.8693, 0.2597], ["F", "2i", 0.2592, 0.8622, 0.7604], ["F", "2i", 0.4145, 0.5458, 0.2679]], "relaxed_in": "r²SCAN+U (U = 3 eV on Cu)", "starting_structure": "a calculated one from the Open Quantum Materials Database"}, "values": {"sites": {"Ru": {"isomer_shift_mm_per_s": -0.35, "quadrupole_coupling_mm_per_s": 0.99, "Vzz_1e21_V_per_m2": 12.8, "asymmetry": 0.26, "Vzz_axis": "at 20° to its shortest bond (to F)", "contact_hyperfine_field_T": null}}}, "ground_state": {"method": "r²SCAN+U", "program": "dft", "energy_above_hull_meV_per_atom": 0, "magnetic_order": "ferromagnetic", "kind_of_order_is_decided_in_this_method": false}, "notes_on_the_results": {"notes": ["At Ru the calculation gives a contact hyperfine field of −40.5 T, counted as positive along the crystal's net spin moment.", "By Löwdin's projections, Ru's d orbitals hold 5.82 electrons, and dxy + dx²−y² − (dxz + dyz)/2 − dz² is +0.56, with z along the axis of Vzz. These counts move charge from anions to cations, so they compare only between sites with like neighbours, and to about 0.03 electron. A positive imbalance makes Vzz more positive, but uneven p orbitals, which aren't counted, often outweigh it.", "The remaining notes are on the crystal's structure and ground state.", "The crystal's relaxation began in space group R-3 with 8 atoms in the primitive cell, and didn't keep that symmetry.", "The magnetic order is undecided, since the lowest states are too close to rank with confidence.", "The gap depends on the order: in r²SCAN+U and on the same k-points, another state, with opposed spins and no net moment, has a gap that is 0.24 eV wider.", "The electrons with a U may settle in several states, and this is the lowest that a search found in this cell.", "The crystal has moments on Ru, which has no U, and in our tests on such compounds the gap in r²SCAN+U was typically a third of HSE06's.", "The ground state leaves out spin–orbit coupling, which is strong on Ru, and can change or remove the moments, and with them the order and any gap."]}, "run_times": {"this_property": ["r²SCAN single point (8 atoms, 100 k-points, spin-polarised): 15 s on 4 vCPUs (AMD EPYC).", "r²SCAN single point, 2 runs (8 atoms, 432 k-points, spin-polarised): 29 to 33 s each on 16 vCPUs (AMD EPYC).", "r²SCAN single point with electric field gradients (8 atoms, 432 k-points, spin-polarised): 29 s on 16 vCPUs (AMD EPYC).", "Together these used 25 vCPU-minutes."]}}